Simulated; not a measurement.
{"formula": "Er2Au2Sn", "space_group": "P4_2/mnm", "property": "Bader charges", "method": {"name": "r²SCAN, with Bader's analysis of the density", "program": "our DFT code", "known_error": "In our tests on ten compounds of lanthanides with 4f in the core, our DFT code's charge on the lanthanide was 0.03 to 0.08 e higher than VASP's, and no other element's differed by more."}, "notes": ["A Bader charge is not an oxidation state: in a salt it's usually smaller, and in an alloy it also counts how the atoms share the space.", "Our own script averages the atoms' charges, and gives any maximum of the density on a bond between two like atoms of a non-metal or metalloid to those atoms.", "Electrons between the atoms, as in an electride, count as an atom's unless the density has a maximum there.", "The values leave out spin–orbit coupling.", "The remaining notes are on the crystal's structure and ground state.", "Er is calculated as trivalent, with its 4f electrons held in the core, so their moment and levels are left out. Its PAW file is pslibrary's, regenerated with an added f projector that was set by agreement with VASP.", "The ground state's values with spin–orbit coupling are our DFT code's without it, plus the changes that VASP finds in r²SCAN, since our DFT code can't add it with our PAW files that hold 4f electrons in the core."], "values": {"mean_charges_e": {"Er": 1.68, "Au": -1.47, "Sn": -0.43}, "mean_basin_volumes_Å3": {"Er": 15.7, "Au": 26.3, "Sn": 28.6}}, "structure": {"cell": {"a": 7.799, "c": 7.412}, "sites": [["Er", "4f", 0.1578, 0.1578, 0], ["Er", "4g", 0.3177, 0.6823, 0], ["Au", "8j", 0.3719, 0.3719, 0.2237], ["Sn", "4d", 0, 0.5, 0.25]], "relaxed_in": "r²SCAN", "starting_structure": "a measured one from the Crystallography Open Database"}, "ground_state": {"method": "r²SCAN", "program": "our DFT code", "energy_above_hull_meV_per_atom": 38, "magnetic_order_without_4f_moments": "none"}, "run_times": {"this_property": ["Our DFT code, r²SCAN single point with Bader charges (20 atoms, 200 k-points): 26 s on 16 vCPUs (AMD EPYC)."]}}